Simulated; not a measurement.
{"formula": "Sr2SnGeSe5", "space_group": "Cmc2_1", "property": "plasma frequency and Fermi velocity", "method": {"name": "r²SCAN+rVV10", "program": "The DFT code and BoltzTraP2 26.3.1", "known_error": "In our tests on 28 metals, its plasma frequencies missed the measured ones by 13% in the median and were mostly too high, most of all in the magnets Fe and FeSn, at 1.7 and 2.6 times the measured."}, "notes": ["BoltzTraP2 interpolated the bands from 234 irreducible k-points. The sums over the Fermi surface are at 300 K, without spin–orbit coupling. The plasma frequency is Drude's, unscreened. All electrons are taken to have one mean free path λ, which isn't calculated. Correlations that make electrons heavier are left out."], "values": {"plasma_frequency_eV": 1.37, "rms_fermi_velocity_1e5_m_per_s": 3.36, "resistivity_times_mean_free_path_1e-16_ohm_m2": 96.3, "lowest_plasma_frequency_eV": 1.11, "highest_plasma_frequency_eV": 1.74, "resistivity_times_mean_free_path_along_best_axis_1e-16_ohm_m2": 63.9, "resistivity_times_mean_free_path_along_worst_axis_1e-16_ohm_m2": 176}, "structure": {"cell": {"a": 4.184, "b": 18.46, "c": 12.707}, "sites": [["Sr", "4a", 0, 0.1191, 0], ["Sr", "4a", 0, 0.124, 0.3503], ["Sn", "4a", 0, 0.2054, 0.6446], ["Ge", "4a", 0, 0.4442, 0.2617], ["Se", "4a", 0, 0.0248, 0.6672], ["Se", "4a", 0, 0.29, 0.9937], ["Se", "4a", 0, 0.3222, 0.3199], ["Se", "4a", 0, 0.3498, 0.6735], ["Se", "4a", 0, 0.4946, 0.9244]], "relaxed_in": "r²SCAN+rVV10", "starting_structure": "a calculated one from the Alexandria database"}, "ground_state": {"method": "r²SCAN+rVV10", "program": "dft", "energy_above_hull_meV_per_atom": 25, "magnetic_order": "none"}, "notes_on_the_results": {"notes": ["The plasma frequency is 1.74 eV along a, 1.19 along c and 1.11 along b, with a root mean square of 1.37. On their own k-mesh, these sums have 0.17 states per eV and atom at the Fermi level.", "The resistivity times λ is 63.9 × 10⁻¹⁶ Ω m² along a, 102 along c and 176 along b, with a harmonic mean of 96.3."]}, "run_times": {"this_property": ["r²SCAN+rVV10 single point with band energies, 5 runs (18 atoms, 120 k-points): from 33 s (bands at 48 k-points) to 2.6 min (bands at 320 k-points) on 16 vCPUs (AMD EPYC), summing to 7.8 min.", "BoltzTraP2, band interpolation and Boltzmann transport, 3 runs (18 atoms, 4 bands): from 2 s (48 irreducible k-points) to 3 s (234 irreducible k-points) on 4 vCPUs (AMD EPYC), summing to 8 s.", "Together these used 2.1 vCPU-hours."]}}